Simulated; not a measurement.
{"formula": "NO2F", "space_group": "P2_1/c", "property": "band gap", "method": {"name": "HSE06, without phonons or spin–orbit coupling, but for the values that name the coupling", "program": "dft", "known_error": "In our tests on crystals of molecules or rare-gas atoms, HSE06's gap was 2 to 4.6 eV narrower than our G₀W₀'s and 3.8 narrower than one measured band gap, though 0.3 above one edge of absorption."}, "notes": ["HSE06's band edges were sought on its k-mesh, at points where the ground state's bands lie at or near their edges, and where its own levels pointed to a narrower gap. So a place that symmetry doesn't fix is usually taken from those bands, and is only rough.", "Coordinates of k are in the reciprocal axes of the conventional cell.", "The remaining notes are on the crystal's structure and ground state.", "The crystal lies 9 meV per atom above another structure of this formula, one built by analogy with a form of BrO₂F, in space group Cc."], "structure": {"cell": {"a": 4.075, "b": 4.177, "c": 12.694, "beta": 104.02}, "sites": [["N", "4e", 0.2002, 0.0732, 0.3729], ["O", "4e", 0.0017, 0.7199, 0.0954], ["O", "4e", 0.3633, 0.658, 0.8987], ["F", "4e", 0.2731, 0.223, 0.2736]], "relaxed_in": "r²SCAN+rVV10", "starting_structure": "a calculated one from the Alexandria database"}, "values": {"band_gap_eV": 6.47, "gap_type": "direct", "valence_top_at": "near k = (0.5, 0.46, 0)", "conduction_bottom_at": "near k = (0.5, 0.46, 0)", "least_direct_gap_eV": 6.47, "band_gap_with_spin_orbit_eV": 6.47}, "ground_state": {"method": "r²SCAN+rVV10", "program": "dft", "energy_above_hull_meV_per_atom": 9, "band_gap_eV": 4.88, "magnetic_order": "none"}, "notes_on_the_results": {"notes": ["The conduction bands are as low at the zone-boundary point k = (0.5, 0.5, −0.5), to within 0.01 eV.", "Spin–orbit coupling doesn't change the gap in r²SCAN on this structure, and so is taken not to change HSE06's."]}, "run_times": {"this_property": ["HSE06 single point with band energies (16 atoms, 30 k-points, bands at 8 k-points): 16 s on 16 vCPUs (Intel Xeon).", "r²SCAN single point (16 atoms, 50 k-points): 15 s on 4 vCPUs (Intel Xeon).", "r²SCAN single point (16 atoms, 196 k-points): 8 s on 16 vCPUs (Intel Xeon).", "r²SCAN single point with band energies (16 atoms, 50 k-points, bands at 118 k-points): 10 s on 16 vCPUs (Intel Xeon).", "r²SCAN single point with band energies, 2 runs (16 atoms, 50 k-points): 19 s (bands at 10 k-points) and 24 s (bands at 31 k-points) on 4 vCPUs (Intel Xeon).", "r²SCAN+SOC single point with band energies (16 atoms, 50 k-points, with a search for the band edges over many further k-points): 21 s on 16 vCPUs (Intel Xeon).", "Together these used 19 vCPU-minutes.", "Of these, the runs added for a study of the band edges with spin–orbit coupling (methods run: r²SCAN, r²SCAN+SOC) used 14 vCPU-minutes.", "A calculation may also rest on runs that weren't added for it."]}}